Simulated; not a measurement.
{"material": "amorphous Ta₆₀Hf₃₅N₅", "nominal_atomic_percent": {"Hf": 35.0, "N": 5.0, "Ta": 60.0}, "how_its_cells_were_made": "The learned potential PET-MAD-S 1.6 cooled 6 melts of about 100 atoms (starting temperature 4500 K) at 99 to 300 K/ps, with its pressure corrected to DFT's, to 45% of their starting temperature, and then to 300 K in a few ps. VASP, in r²SCAN at one k-point, without spin, then relaxed each glass's atoms and volume at 0 K. Springs keep nitrogen atoms from pairing while a cell is hot, so a real melt might lose that nitrogen as gas. So fast a quench leaves more disorder than a real glass has, and the composition may really crystallise or unmix.", "cell": "Number 1 of 6. One cell's values scatter about the glass's.", "atoms_in_the_cell": {"Hf": 34, "N": 5, "Ta": 59}, "structure": {"method": "A learned potential's quench, relaxed in r²SCAN by VASP.", "cubic_cell_side_angstrom": 12.353, "positions_angstrom": {"Hf": [[5.88, 11.43, 6.01], [9.82, 8.42, 0.63], [6.4, 8.27, 9.06], [10.11, 8.15, 8.01], [9.31, 5.52, 0.13], [9.93, 9.04, 3.93], [4.18, 7.12, 3.86], [10.92, 11.39, 8.75], [8.36, 6.52, 5.75], [0.07, 9.41, 6.59], [10.25, 3.72, 5.18], [8.08, 3.64, 7.26], [4.64, 2.99, 12.13], [2.88, 10.05, 6.65], [6.81, 3.42, 10.01], [8.95, 0.64, 6.63], [12.1, 8.83, 10.74], [10.44, 6.45, 2.92], [2.72, 0.11, 4.48], [3.36, 1.54, 1.85], [6.21, 4.74, 4.73], [7.19, 6.78, 2.3], [2.47, 10.97, 1.56], [1.66, 10.56, 9.28], [4.84, 10.95, 9.09], [1.7, 6.15, 10.9], [1.91, 4.33, 1.13], [3.32, 7.78, 8.75], [3.69, 9.13, 11.44], [9.52, 11.39, 11.46], [9.51, 2.32, 0.22], [7.77, 0.37, 1.33], [4.27, 6.31, 0.48], [8.54, 4.01, 2.87]], "N": [[6.48, 9.9, 7.59], [0.22, 11.47, 1.59], [8.15, 4.07, 5.09], [6.48, 4.56, 2.52], [3.24, 4.76, 11.73]], "Ta": [[2.83, 0.28, 11.29], [4.27, 4.35, 2.72], [4.53, 2.18, 4.72], [1.31, 1.09, 9.07], [5.46, 6.0, 7.44], [7.8, 11.04, 8.88], [2.29, 7.93, 1.55], [11.88, 4.0, 12.04], [10.66, 11.4, 5.43], [5.08, 3.42, 7.36], [6.77, 7.31, 11.86], [11.58, 3.81, 2.55], [8.89, 8.59, 10.4], [0.2, 11.51, 11.81], [0.21, 4.05, 9.16], [5.05, 11.78, 0.42], [1.85, 3.06, 3.8], [10.97, 6.34, 10.31], [0.32, 11.28, 3.75], [8.97, 1.24, 9.47], [3.68, 0.45, 7.25], [0.75, 12.17, 6.75], [6.68, 9.04, 4.13], [6.46, 1.15, 8.0], [4.62, 5.32, 10.12], [7.69, 9.94, 1.75], [6.77, 4.55, 0.41], [1.28, 5.84, 3.57], [0.95, 8.48, 3.86], [6.73, 10.08, 11.42], [2.07, 3.11, 10.92], [2.13, 2.45, 6.7], [9.79, 3.78, 10.02], [10.39, 11.48, 1.93], [10.47, 5.22, 7.66], [0.28, 1.28, 1.63], [6.14, 2.35, 2.4], [8.09, 5.97, 9.28], [11.59, 1.5, 10.73], [3.4, 4.8, 5.48], [9.92, 1.41, 3.27], [4.17, 1.98, 9.5], [6.54, 0.6, 10.81], [5.29, 8.54, 6.43], [7.32, 1.91, 4.83], [12.19, 1.54, 4.84], [3.76, 9.77, 4.02], [12.33, 9.35, 1.44], [0.55, 4.56, 6.16], [0.44, 6.86, 8.24], [5.06, 9.04, 1.6], [11.21, 2.15, 7.63], [5.5, 11.78, 3.12], [8.21, 11.49, 4.06], [2.23, 7.2, 6.05], [12.17, 6.6, 0.71], [11.46, 6.91, 5.58], [8.27, 9.63, 6.4], [2.67, 4.88, 8.2]]}}, "density": {"method": "The volume that VASP's r²SCAN gave after the learned potential's quench.", "known_error": "Against 31 measured amorphous metals it was 3% high on average, and its root-mean-square error in a change was 9%.", "g_per_cm3": 14.8}, "resistivity": {"method": "Calculated by the Kubo–Greenwood formula, in r²SCAN without spin, by our plane-wave PAW DFT code, at 500 eV on a shifted 3×3×3 mesh. The formula's delta function is broadened to a half-width of 0.1 eV at 1/e of its height. The conductivity is averaged over the axes. The structure is VASP's relaxed one, with no thermal motion, so the temperature enters only by the Fermi function. Spin–orbit coupling, localisation beyond the cell, and a real sample's impurities, voids and surfaces are left out.", "known_error": "It narrowly missed our bar on 93 measured amorphous metals with under 40% of Mn, Fe and Co. It was about 10% low on average, and the root-mean-square error of the logarithm was 26% (32% among films), against 53% for one constant. By a split made afterwards, the 71 that are based on transition metals give 21% against 28%, with 83% of clearly different pairs in the right order, where our bar is 85%. All ten that measure over 300 µΩ cm came out at 0.4 to 0.7 of that. Only one of the 93 held nitrogen, and none was a boride or phosphide of an early transition metal.", "cautions": ["Some of these results are doubtful; see the notes after them."], "at_300_k_microohm_cm": 165.0, "at_other_broadenings_microohm_cm": {"0.05 eV": 172.0, "0.2 eV": 160.0, "0.4 eV": 152.0}, "notes_on_the_results": {"cautions": ["In this cell, Bragg reflections are stronger than in most of our glasses, and such partial order can lower the resistivity.", "In this cell, the program found no broadening at which the conductivity is level at 300 K.", "Among the checked alloys that were calculated at 100 to 200 µΩ cm, one constant did as well as this method (22%), so a small difference from another such alloy may not be real."]}}, "density_of_states": {"method": "Our sums over the same levels, in r²SCAN without spin, by our plane-wave PAW DFT code, each broadened by exp(−x²/s²) with s = 0.15 eV, and counting both spins.", "known_error": "It wasn't checked against measurements. A measured Sommerfeld coefficient is larger than the bare one, by the electrons' coupling to vibrations and spins.", "at_the_fermi_level_per_ev_and_atom": 0.85}, "run_times": ["r²SCAN ground state and Kubo–Greenwood sums in our DFT code (98 atoms): 663 s on 16 vCPUs (AMD EPYC)."]}